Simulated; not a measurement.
{"fragment": "CH3OH", "formula": "CH4O", "covered_by": "hfac*, 3 in the cell, or 1.7 a nm²", "abbreviations": {"hfac": "hexafluoroacetylacetonate, C5HO2F6"}, "face": "Rh(211)", "about": "Part of a network of reactions for the thermal atomic layer deposition of Rh on itself. The slab was cut from the crystal at rev-vdW-DF2's lattice (a = 3.811 Å), and is 8.4 Å thick, with its lowest 50% of atoms held. It has (111) terraces three atoms wide, between (100) steps. In rev-vdW-DF2's tests of this slab with Cl, CO and an adatom, a finer k-mesh than the energies' moved an energy of adsorption by up to 0.02 eV (1.3%), a wider cell (where the site was the same) by 0.006 eV (0.4%), and more held layers by 0.03 eV (1.7%), where the percentages are of those energies' mean size. The clean slab has no moment in rev-vdW-DF2, but r²SCAN+rVV10 has a magnetic state that is 2 meV an atom lower, which isn't used.", "method": "Plane-wave PAW DFT in our DFT code. rev-vdW-DF2 made the structures and vibrations, from starts that learned potentials proposed, and r²SCAN+rVV10, optB88-vdW and RPBE are single points on those structures. optB88-vdW is close kin to rev-vdW-DF2, so their agreement shows little. RPBE has no dispersion, so it binds large fragments too weakly, to the slab and to each other. A star marks what is adsorbed. Energies are electronic, with no zero-point energy unless they say so. PET-MAD ran with D3 dispersion. The slab is Rh120, with its lowest 60 atoms held, in a cell of 1.78 nm² by 27.5 Å, with a dipole correction. Its k-mesh is 2×2 shifted for structures and 2×2 shifted for energies, which are extrapolated from a Gaussian smearing of 0.2 eV. Each energy had a search for lower electronic states. rev-vdW-DF2's also tested for a magnet, and the other methods have spin only where it found one. In a bond or a structure the slab's atoms are marked (s) and the layer's (l), and z is from the slab's highest atom under the layer alone. Atoms count as bonded within 1.22 times the sum of their covalent radii plus 0.1 Å, and hollows of different stacking aren't told apart. Wavenumbers are with the slab held still, so by the reduced mass the stretch of a bond to one of its atoms is too low, by up to about half where that atom is much the lighter. The layer is held still too, so the stretch of a heavy atom's bond to one of its light atoms can be several times too low. The layer's copies are spectators, and whatever the equation names is added to them. Every structure has that same count, which stay whole on the slab but are arranged anew, and its energy is taken against the layer alone, as its own search arranged it, which needn't be the lowest way. What is added can squeeze the spectators into the rest of a small cell, which can cost more than on a wide face at this coverage. Only a metal atom that is added, bare or in a complex, may bond to spectators, and not if one of its ligands is their like. Any other bond to one counts as another species, and so as another step. Whether such a layer would form, or last at a process's temperature, isn't tested here.", "the_layer_alone_in_rev-vdW-DF2": {"copies_by_their_bonds": {"C to 1 Rh (×2); O to 1 Rh (×2)": 3}}, "known_errors": ["Against 9 binding energies of H, O and small molecules on Ru, Rh and Ir, derived from measurements, the mean absolute error was 0.33 eV (29% of the mean size) in rev-vdW-DF2, 0.49 (43%) in r²SCAN+rVV10, 0.33 (29%) in optB88-vdW and 0.29 (25%) in RPBE. In rev-vdW-DF2, all of them were too strong. RPBE's error is mostly that of NH₃ and two alkanes, which it binds too weakly or not at all. In rev-vdW-DF2, 7 differences between them of over 0.2 eV (0.61 on average) were 25% off, and 100% had the right sign. So rev-vdW-DF2 missed our pass mark (0.2 eV and 25%, with differences under 50% off and 85% right in sign). Trends between faces are barely tested. No measured case had a halogen, a precursor or a large ligand, or was on Mo or a compound.", "That check is of clean faces. Among spectators only two values were checked, water's binding among O on Ru and CO's barrier to burning among O on Rh (with 0.44 of a layer, against the measured 0.5), and the mean absolute error was 0.18 eV (20% of the mean size) in rev-vdW-DF2, 0.33 (37%) in r²SCAN+rVV10, 0.18 (21%) in optB88-vdW and 0.27 (30%) in RPBE. These are too few for a pass.", "A lower arrangement may exist. A fragment that is no step's reactant has seldom had such a start.", "Of 161 random states and tops on covered faces, a search twice as long from another seed found one lower by over 0.1 eV for 29 (18%), by 1.12 eV at most, and only a higher one for 25. It found one for 1 of the 2 that had none.", "In 14 random cases with no spin in the narrower cells, VASP's r²SCAN+rVV10 gave the saddles' heights over their two ends within 0.008 eV of this program's on average (1.0% of their mean size), and 0.04 eV at worst."], "search": "The learned potential PET-MAD relaxed 66 starts, and then 32 changes to the lowest. Another learned potential relaxed the lowest again. DFT relaxed 4 of the proposed structures.", "reaction": "CH3OH(g) → CH3OH*", "its_energy_eV": {"covered": {"rev-vdW-DF2": -1.21, "r²SCAN+rVV10": -1.39, "optB88-vdW": -1.31, "RPBE": -0.47, "range": "0.92 eV, 84% of their mean size (0.18 eV without RPBE)", "signs": "agree"}, "clean": {"rev-vdW-DF2": -0.82, "r²SCAN+rVV10": -0.98, "optB88-vdW": -0.85, "RPBE": -0.2}}, "rise_from_the_clean_face_eV": {"rev-vdW-DF2": -0.39, "r²SCAN+rVV10": -0.41, "optB88-vdW": -0.46, "RPBE": -0.27, "range": "0.19 eV, 50% of their mean size (0.07 eV without RPBE)", "signs": "agree"}, "in_rev-vdW-DF2": {"bonded": "O to 1 Rh", "bonded_on_the_clean_face": "O to 1 Rh", "bonds_to_the_slab_Å": {"O5–Rh(s)": [2.15]}, "own_bonds_Å": {"C1–H2": 1.1, "C1–H3": 1.1, "C1–H4": 1.1, "C1–O5": 1.45, "O5–H6": 0.99}, "bader_charge_e": 0.12, "bader_charges_e": {"C1": 0.45, "H2": 0.04, "H3": 0.04, "H4": 0.04, "O5": -1.06, "H6": 0.61}, "work_function_eV": {"the_layer_alone": 5.8, "with_it": 5.49}, "wavenumbers_cm-1": "70 106 132 136 187 321 691 972 1096 1131 1358 1415 1430 1444 2950 3033 3038 3340", "to_the_nearest_spectators_Å": ["H6–O(l) 1.83", "H2–F(l) 2.69", "H3–F(l) 2.76"], "structure_Å": "C1 0.00 0.00 3.00; H2 -1.07 -0.21 2.85; H3 0.21 1.05 2.78; H4 0.29 -0.23 4.03; O5 0.81 -0.79 2.09; H6 0.77 -1.75 2.33; Rh(s) 0.68 -0.56 -0.04; O(l) 1.13 -3.51 2.01; F(l) -2.60 -2.20 1.89; F(l) 2.27 2.88 3.03"}, "notes": ["Some of the clean face's values are from a cell of another width."], "run_times": ["a search for a fragment's layers with the learned potential PET-MAD (218 atoms): 7,872 s on 16 vCPUs (AMD EPYC).", "anneals by molecular dynamics, and relaxations with a learned potential, and not DFT (162 atoms): 142 s on one shared H100.", "relaxations with a learned potential, and not DFT, 2 runs (162 to 168 atoms): 2 to 3 s each on one shared H100.", "rev-vdW-DF2 relaxation of a slab in our DFT code, 9 runs (162 to 168 atoms): 321 to 2,267 s each on 16 vCPUs (AMD EPYC, Intel Xeon).", "rev-vdW-DF2 single point on a slab in our DFT code, with a search for lower electronic states, 4 runs (162 to 168 atoms): 86 to 981 s each on 16 vCPUs (AMD EPYC, Intel Xeon).", "a search for a fragment's poses with the learned potential PET-MAD (126 atoms): 472 s on 16 vCPUs (AMD EPYC).", "a search for a fragment's poses among spectators with the learned potential PET-MAD (168 atoms): 937 s on 16 vCPUs (AMD EPYC).", "r²SCAN+rVV10 single point on a slab in our DFT code, with a search for lower electronic states, 2 runs (162 to 168 atoms): 538 to 1,116 s each on 16 vCPUs (AMD EPYC, Intel Xeon).", "optB88-vdW single point on a slab in our DFT code, with a search for lower electronic states, 2 runs (162 to 168 atoms): 151 to 165 s each on 16 vCPUs (AMD EPYC).", "RPBE single point on a slab in our DFT code, with a search for lower electronic states, 2 runs (162 to 168 atoms): 92 to 144 s each on 16 vCPUs (AMD EPYC, Intel Xeon).", "rev-vdW-DF2 force constants of an adsorbate by finite differences in our DFT code (168 atoms): 3,752 s on 16 vCPUs (AMD EPYC)."]}